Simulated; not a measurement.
{"formula": "MgBeSi2As4", "space_group": "I-4", "property": "Raman spectrum", "method": {"name": "harmonic modes at Γ, from force constants, Born charges and Raman tensors by perturbation theory in r²SCAN, with Placzek's formula for a powder's areas at 532 nm and 300 K, off resonance", "program": "The DFT code, with our own scripts for the modes, their symmetries and their areas", "known_error": "In our tests on 40 insulators, half of 110 measured Raman lines were met within 1.4%, and nine in ten within 7%; the line of largest area was the one that is measured strongest in 8 of 10 crystals (whose spectra we took from memory), and no efficiency was set against a measured one."}, "notes": ["Strongest means of largest area. Widths aren't calculated, and a narrow line may stand taller.", "Only a few kinds of bond are examined in naming a mode's motion, so it may also stretch others.", "Stability away from Γ wasn't calculated.", "The remaining notes are on the crystal's structure and ground state.", "The gap in r²SCAN is typically 20 to 30% too narrow, by our tests."], "caution": "Some of these results are doubtful; see the notes after them.", "values": {"lines_allowed_by_symmetry": 15, "strongest_line_cm-1": 187, "strongest_line_percent_of_area": 26, "strongest_line_efficiency_1e-9_per_cm_per_sr": 2000, "total_efficiency_1e-9_per_cm_per_sr": 7400, "lines": [{"frequency_cm-1": 100, "symmetry": "E", "area_percent_of_strongest": 28, "kinetic_energy_and_motion": "As 80%"}, {"frequency_cm-1": 136, "symmetry": "B", "area_percent_of_strongest": 10, "kinetic_energy_and_motion": "As 67%, Mg 22%"}, {"frequency_cm-1": 149, "symmetry": "E", "area_percent_of_strongest": 80, "kinetic_energy_and_motion": "As 83%"}, {"frequency_cm-1": 160, "symmetry": "B", "area_percent_of_strongest": 31, "kinetic_energy_and_motion": "As 81%"}, {"frequency_cm-1": 187, "symmetry": "A", "area_percent_of_strongest": 100, "kinetic_energy_and_motion": "As 100%"}, {"frequency_cm-1": 202, "symmetry": "A", "area_percent_of_strongest": "<1", "kinetic_energy_and_motion": "As 100%"}, {"frequency_cm-1": 222, "symmetry": "A", "area_percent_of_strongest": 8, "kinetic_energy_and_motion": "As 100%"}, {"frequency_cm-1": 320, "symmetry": "E", "area_percent_of_strongest": 12, "kinetic_energy_and_motion": "Mg 79%, As 19%"}, {"frequency_cm-1": 330, "symmetry": "B", "area_percent_of_strongest": 3, "kinetic_energy_and_motion": "Mg 61%, As 31%"}, {"frequency_cm-1": 345, "symmetry": "B", "area_percent_of_strongest": 3, "kinetic_energy_and_motion": "Si 60%, As 23%; stretches Si–As"}, {"frequency_cm-1": 367, "symmetry": "E", "area_percent_of_strongest": 12, "kinetic_energy_and_motion": "Si 80%, As 18%; stretches Si–As"}, {"frequency_cm-1": 391, "symmetry": "E", "area_percent_of_strongest": 6, "kinetic_energy_and_motion": "Si 79%, As 17%; stretches Si–As"}, {"frequency_cm-1": 399, "symmetry": "B", "area_percent_of_strongest": 13, "kinetic_energy_and_motion": "Si 79%, As 16%; stretches Si–As"}, {"frequency_cm-1": 437, "symmetry": "E", "area_percent_of_strongest": 56, "kinetic_energy_and_motion": "Be 88%; stretches Be–As"}, {"frequency_cm-1": 476, "symmetry": "B", "area_percent_of_strongest": 16, "kinetic_energy_and_motion": "Be 79%, Si 16%; stretches Be–As"}], "optical_modes_by_where_symmetry_allows_them": {"Raman": "3A", "Raman and infrared": "6B + 6E"}, "mean_electronic_permittivity": 9.4}, "structure": {"cell": {"a": 5.576, "c": 10.884}, "sites": [["Mg", "2a", 0, 0, 0], ["Be", "2c", 0, 0.5, 0.25], ["Si", "2b", 0, 0, 0.5], ["Si", "2d", 0, 0.5, 0.75], ["As", "8g", 0.2299, 0.2408, 0.3665]], "relaxed_in": "r²SCAN", "starting_structure": "a calculated one from the Open Quantum Materials Database"}, "ground_state": {"method": "r²SCAN", "program": "dft", "energy_above_hull_meV_per_atom": 47, "magnetic_order": "none"}, "notes_on_the_results": {"notes": ["The line at 149 cm⁻¹ is 80% as strong as the strongest, so the calculation's error could make them change places.", "In the vibration at 187 cm⁻¹, with the largest move of an atom taken as 0.1 Å, the first-order changes of length include +0.09 Å for Be–As (2.31 Å long), −0.07 to −0.01 Å for Si–As (2.36 to 2.38 Å long, and changing most at 2.38) and −0.02 Å for Mg–As (2.54 Å long).", "With a least direct gap of only 1.48 eV in r²SCAN, the Raman strengths are rough, and in our test a gap of 1.2 eV gave ZnO the wrong strongest line. They grow fast as a gap narrows, so any error in the gap shows in them, and a laser of 2.33 eV that is near the real gap, or above it, gives other strengths, by resonance.", "Polar modes are given at their transverse frequencies, with only the Raman area that is scattered within about 15 cm⁻¹ of those. Their longitudinal and oblique waves scatter at other frequencies, up to 482 cm⁻¹, and are left out of the lines, the total and the shares."]}, "run_times": {"this_property": ["r²SCAN DFPT Γ-point phonons, permittivity and Born charges with their ground state (8 atoms, 128 k-points, further k-points of its own for the field's response): 50 s on 16 vCPUs (AMD EPYC).", "r²SCAN DFPT Raman tensors and χ⁽²⁾ with their ground state (8 atoms, 4×4×4 k-mesh, 8×8×8 k-mesh for the density and further k-points of its own for the field's response): 3.4 min on 16 vCPUs (AMD EPYC).", "Together these used 67 vCPU-minutes."]}}